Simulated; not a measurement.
{"formula": "C18H12N2O4", "space_group": "P-1", "property": "relaxed structure and formation energy", "method": {"name": "r²SCAN+rVV10", "program": "dft", "known_error": "On molecular and organic crystals with hydrogen in our tests, none with a Hubbard U, it put 14 formation energies 0.1 eV per atom below their measured enthalpies, and made volumes 5% too small, on average. Its competing phases and elements may have used any of our builds. Put on one zero, their energies agreed within 0.13 meV per atom in nine of ten, but about one magnetic run in fifty ended in another state."}, "notes": ["The hull is built from a list of measured and predicted phases of these elements, in the same method. Most of those were relaxed by a learned potential and then loosely by DFT, which in a few left the potential's cell as it was.", "The formation energy leaves out zero-point energy, which matters with so much hydrogen.", "The cohesive energy is relative to free atoms, and not to free molecules.", "An organic compound can lie far above the hull and still keep, since its bonds change only over high barriers.", "The groups are judged by their atoms' distances, and leave out bonds to metals.", "A label such as C1 counts that element's sites, in the structure's order.", "The formation energy is relative to graphite, H₂ molecules, O₂ molecules and N₂ molecules.", "Our list of phases has no other structure of this formula, so none was compared.", "In a crystal of molecules, the gap in r²SCAN+rVV10 was typically 35 to 45% narrower than by G₀W₀ in our tests."], "values": {"formation_energy_eV_per_atom": -0.128, "energy_above_hull_meV_per_atom": 294, "cohesive_energy_eV_per_atom": 5.34, "band_gap_eV": 3.48, "gap_is_direct": true, "least_direct_gap_eV": 3.48, "density_g_per_cm3": 1.47, "volume_Å3_per_atom": 10.06, "magnetic_order": "none", "covalent_groups_of_non_metals_per_formula_unit": {"C18H12N2O4": 1}, "dimensions_of_bonding": 0, "is_polar": false, "nearest_neighbours_Å": {"C–H": 1.08, "C–N": 1.15, "C–O": 1.21, "C–C": 1.39}, "neighbours": {"C1": "3 C (2 at 1.40 and 1 at 1.47 Å)", "C2": "2 O at 1.21 and 1.37 Å and 1 C at 1.47 Å", "C3, C4, C5, C6 and C7": "1 H at 1.08 Å and 2 C at 1.39 to 1.40 Å (C–C–C 119 to 120°)", "C8": "1 N at 1.15 Å and 1 C at 1.46 Å (N–C–C 178°)", "C9": "1 H at 1.09 Å, 1 O at 1.42 Å and 2 C at 1.46 and 1.54 Å", "H1, H2, H3, H4, H5 and H6": "1 C at 1.08 to 1.09 Å", "O1": "1 C at 1.21 Å", "O2": "2 C at 1.37 and 1.42 Å (115° apart)", "N": "1 C at 1.15 Å"}, "lowest_mixture_of_other_formulas": [{"formula": "C", "share_of_atoms": 0.486}, {"formula": "(NH4)2CO3·H2O", "space_group": "Pnma", "share_of_atoms": 0.236, "formation_energy_eV_per_atom": -0.855, "structure_is_from": "OQMD"}, {"formula": "NH3·H2O", "space_group": "Pbca", "share_of_atoms": 0.194, "formation_energy_eV_per_atom": -0.675}, {"formula": "H2O", "space_group": "R-3", "share_of_atoms": 0.083, "formation_energy_eV_per_atom": -1.067, "structure_is_from": "the Materials Project"}], "energy_above_that_mixture_meV_per_atom": 294}, "measured": ["Measured at 295 K: a = 5.784 Å, b = 7.324 Å, c = 10.229 Å, α = 106.26°, β = 105.30° and γ = 96.55° (Rychlewska et al., Acta Crystallographica B, 2008; COD 2104168). The relaxed volume is 7.9% smaller. In the measured cell, the relaxed fractional coordinates put every atom but H within 0.14 Å of its measured place, and every H within 0.26 Å. A measured place of H is often rough, above all where it was found with X-rays, which hardly see H and put it too near the atom that it is bonded to. One C atom's nearest N in the measured crystal lies at 1.13 Å, and in the relaxed one those two lie 1.15 Å apart. Either the calculation or the measurement may be at fault, since published coordinates are often much less sure than the cell.", "Measured: volume 10.91 Å³/atom (295 K, diffraction)."], "structure": {"cell": {"a": 5.629, "b": 6.945, "c": 10.095, "alpha": 105.07, "beta": 105.59, "gamma": 94.86}, "sites": [["C", "2i", 0.0179, 0.2796, 0.0856], ["C", "2i", 0.0586, 0.3378, 0.2417], ["C", "2i", 0.081, 0.8314, 0.2111], ["C", "2i", 0.1549, 0.2692, 0.8784], ["C", "2i", 0.206, 0.324, 0.0267], ["C", "2i", 0.2187, 0.8212, 1.004], ["C", "2i", 0.2677, 0.878, 0.1521], ["C", "2i", 0.3119, 0.284, 0.5235], ["C", "2i", 0.3598, 0.4555, 0.47], ["H", "2i", 0.1177, 0.875, 0.3268], ["H", "2i", 0.2485, 0.5691, 0.505], ["H", "2i", 0.2983, 0.3043, 0.8312], ["H", "2i", 0.3604, 0.8547, 0.9552], ["H", "2i", 0.3892, 0.402, 0.0969], ["H", "2i", 0.4504, 0.9583, 0.2221], ["O", "2i", 0.1015, 0.6623, 0.6988], ["O", "2i", 0.3068, 0.3935, 0.3177], ["N", "2i", 0.2825, 0.1472, 0.5654]], "relaxed_in": "r²SCAN+rVV10", "before_relaxation": {"source": "a measured one from the Crystallography Open Database", "space_group": "P-1", "cell": {"a": 5.784, "b": 7.324, "c": 10.229, "alpha": 106.26, "beta": 105.3, "gamma": 96.55}, "sites": [["C", "2i", 0.0197, 0.2803, 0.09], ["C", "2i", 0.0615, 0.3382, 0.2452], ["C", "2i", 0.0797, 0.8305, 0.2026], ["C", "2i", 0.1493, 0.2673, 0.8853], ["C", "2i", 0.1998, 0.3222, 0.032], ["C", "2i", 0.2117, 0.8173, 0.9994], ["C", "2i", 0.2594, 0.8735, 0.1457], ["C", "2i", 0.3224, 0.2907, 0.5243], ["C", "2i", 0.3647, 0.4557, 0.4727], ["H", "2i", 0.1132, 0.8679, 0.3014], ["H", "2i", 0.2701, 0.5526, 0.5042], ["H", "2i", 0.271, 0.2967, 0.8461], ["H", "2i", 0.335, 0.845, 0.9609], ["H", "2i", 0.356, 0.3877, 0.0917], ["H", "2i", 0.4145, 0.9408, 0.206], ["O", "2i", 0.0897, 0.6597, 0.6946], ["O", "2i", 0.3058, 0.3915, 0.3201], ["N", "2i", 0.2933, 0.1644, 0.5651]]}}, "notes_on_the_results": {"notes": ["DFT reaches this structure both by itself and after a learned potential has taken the relaxation's first steps. No distortion of lower symmetry was looked for, except any that an order of spins or orbitals brings, so the crystal may be unstable against one.", "Its volume ends 8% smaller than in the measured structure from which it began. The calculation leaves out thermal and zero-point expansion.", "The strongest bonds, judged by their lengths, form separate C₁₈H₁₂O₄N₂ groups, and the shortest contact between those is H–H at 2.26 Å. Between atoms other than H it is C–O at 3.15 Å.", "No moments survive from a start with parallel spins.", "The band gap is direct, at the zone-boundary point k = (0.5, 0, −0.5). The valence bands are as high at the zone-boundary point k = (0.5, 0, 0), to within 0.01 eV. Here k is in the reciprocal axes of the conventional cell."]}, "run_times": {"relaxation_and_ground_state": ["The learned potential PET-MAD, first guess at the structure, which DFT may not use (36 atoms): 24 s on 4 vCPUs (AMD EPYC).", "r²SCAN+rVV10 single point, 2 runs (36 atoms, 36 k-points, spin-polarised): 8 to 12 s each on 16 vCPUs (AMD EPYC).", "r²SCAN+rVV10 relaxation, 5 runs (36 atoms): from 8 s (30 k-points, 2 steps) to 20 s (140 k-points, 2 steps) on 16 vCPUs (AMD EPYC), summing to 68 s.", "r²SCAN+rVV10 single point with band energies, 3 runs (36 atoms, 30 k-points): from 8 s (bands at 46 k-points) to 12 s (bands at 132 k-points) on 16 vCPUs (AMD EPYC), summing to 28 s.", "Together these used 33 vCPU-minutes."]}}